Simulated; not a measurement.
{"formula": "KLiMgO2", "space_group": "C2/m", "property": "relaxed structure and formation energy", "method": {"name": "r²SCAN", "program": "dft", "known_error": "On oxides and halides in our tests, it missed measured formation enthalpies by 0.07 eV per atom and volumes by 1% on average. Its competing phases and elements may have used any of our builds. Put on one zero, their energies agreed within 0.13 meV per atom in nine of ten, but about one magnetic run in fifty ended in another state."}, "notes": ["A learned potential took the relaxation's first steps, and DFT finished it. No distortion of lower symmetry was looked for, except any that an order of spins or orbitals brings, so the crystal may be unstable against one.", "The hull is built from a list of measured and predicted phases of these elements, in the same method. Most of those were relaxed by a learned potential and then loosely by DFT, which in a few left the potential's cell as it was.", "A label such as O1 counts that element's sites, in the structure's order.", "The formation energy is relative to bcc K, bcc Li, hcp Mg and O₂ molecules.", "Our list of phases has no other structure of this formula, so none was compared.", "The gap in r²SCAN is typically 20 to 30% too narrow, by our tests."], "values": {"formation_energy_eV_per_atom": -2.129, "energy_above_hull_meV_per_atom": 11, "cohesive_energy_eV_per_atom": 4.09, "band_gap_eV": 4.22, "gap_is_direct": false, "least_direct_gap_eV": 4.31, "density_g_per_cm3": 2.63, "volume_Å3_per_atom": 12.93, "magnetic_order": "none", "dimensions_of_bonding": 3, "is_polar": false, "nearest_neighbours_Å": {"Li–O": 1.92, "Mg–O": 1.96, "K–O": 2.87}, "neighbours": {"K": "7 O at 2.87 to 3.00 Å and 3 Li (1 at 3.01 and 2 at 3.09 Å) [1 more O at 3.53 Å]", "Li": "4 O (2 at 1.92, 1 at 1.96 and 1 at 2.14 Å) [LiO₄ tetrahedron, uneven bonds, angles 101 to 122°]", "Mg": "4 O (2 at 1.96, 1 at 1.98 and 1 at 2.04 Å) [MgO₄, with angles of 97, 103, 116 and 117°]", "O1": "3 Li (2 at 1.92 and 1 at 1.96 Å), 2 Mg at 1.98 and 2.04 Å and 2 K at 2.88 Å", "O2": "2 Mg at 1.96 Å, 1 Li at 2.14 Å and 5 K (2 at 2.87, 2 at 2.99 and 1 at 3.00 Å)"}, "shortest_distances_of_other_pairs_Å": {"Li–Li": 2.32, "Li–Mg": 2.54, "Mg–Mg": 2.65, "K–K": 3.04, "K–Mg": 3.25}, "lowest_mixture_of_other_formulas": [{"formula": "K6MgO4", "space_group": "P6_3mc", "share_of_atoms": 0.367, "formation_energy_eV_per_atom": -1.512, "structure_is_from": "the Materials Project"}, {"formula": "MgO", "space_group": "Fm-3m", "share_of_atoms": 0.333, "formation_energy_eV_per_atom": -2.973, "structure_is_from": "the Materials Project"}, {"formula": "Li2O", "space_group": "Fm-3m", "share_of_atoms": 0.3, "formation_energy_eV_per_atom": -1.982, "structure_is_from": "the Materials Project"}], "energy_above_that_mixture_meV_per_atom": 11}, "structure": {"cell": {"a": 10.812, "b": 3.348, "c": 8.258, "beta": 120.12}, "sites": [["K", "4i", 0.1607, 0, 0.1309], ["Li", "4i", 0.3361, 0, 0.5525], ["Mg", "4i", 0.0408, 0, 0.6803], ["O", "4i", 0.1557, 0, 0.5549], ["O", "4i", 0.4601, 0, 0.1961]], "relaxed_in": "r²SCAN", "before_relaxation": {"source": "a calculated one, made by putting other elements into a structure from the Materials Project or the Crystallography Open Database and relaxing it with the learned potential PET-OMat", "space_group": "C2/m", "cell": {"a": 10.985, "b": 3.397, "c": 8.368, "beta": 120.27}, "sites": [["K", "4i", 0.1621, 0, 0.1299], ["Li", "4i", 0.3363, 0, 0.5517], ["Mg", "4i", 0.0407, 0, 0.6799], ["O", "4i", 0.1557, 0, 0.5546], ["O", "4i", 0.4574, 0, 0.1954]]}}, "notes_on_the_results": {"notes": ["Through its 4 O, Li shares edges with 2 Li and 2 Mg, and corners with 2 Li (Li–O–Li 122°) and 4 Mg. Through its 4 O, Mg shares edges with 2 Li and 1 Mg, and corners with 4 Li and 2 Mg (Mg–O–Mg 117°). That count leaves out K.", "The relaxed crystal is itself among the listed phases, one from OQMD.", "No moments survive from a start with parallel spins.", "The band gap is indirect, from a point near k = (0, 0.36, 0.5) to Γ. The least direct gap lies at Γ. Here k is in the reciprocal axes of the conventional cell."]}, "run_times": {"relaxation_and_ground_state": ["The learned potential PET-MAD, first guess at the structure, which DFT may not use (10 atoms): 14 s on 4 vCPUs (AMD EPYC).", "r²SCAN single point, 2 runs (10 atoms): 7 s (300 k-points) and 9 s (81 k-points, spin-polarised) on 4 vCPUs.", "r²SCAN relaxation (10 atoms, 81 k-points, 6 steps): 9 s on 4 vCPUs (AMD EPYC 9R45).", "r²SCAN single point with band energies, 2 runs (10 atoms, 81 k-points): 5 s (bands at 37 k-points) and 13 s (bands at 141 k-points) on 4 vCPUs (Intel Xeon 6975P-C).", "Together these used 3.8 vCPU-minutes."]}}